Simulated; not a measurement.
{"formula": "K2ScU3O11", "space_group": "C2/c", "property": "electric field gradients and quadrupole couplings", "method": {"name": "r²SCAN+U (U = 1 eV on uranium)", "program": "dft", "known_error": "In our tests on 74 crystals, none a known magnet or with a U, 83 quadrupole couplings lay typically 10% from the measured ones, but small ones can be far off, and in four salts with nearly degenerate d orbitals Fe's Mössbauer splittings were mostly 1.6 to 3 times too large."}, "notes": ["The gradients are for atoms at rest. Vzz is the tensor's principal value of largest size. A coupling is the size of eQVzz/h, for the isotope's tabulated quadrupole moment Q (Stone, IAEA, INDC(NDS)-0833, 2021). A site's number counts its element's sites in the structure's order.", "Spin–orbit coupling is left out, which can move the gradients at and beside U. In our tests it moved some heavy elements' by next to nothing, and Bi's in Bi₂Se₃ by over half.", "The gradients are those of the magnetic state, whose order, uneven filling of the orbitals or slight distortion can give a site a gradient or an asymmetry that the structure's symmetry forbids. Where it makes a site's atoms differ, the largest is given. An NQR line leaves out the hyperfine field of that order, which would split it.", "The remaining notes are on the crystal's structure and ground state.", "The ground state's moments on uranium are the spins alone, without the orbital moments that spin–orbit coupling brings. The real moments on uranium, and their order, may be quite different, or they may vanish.", "In our tests on UO₂, CeO₂ and CeF₃, the gap in r²SCAN+U was about 1 to 3 eV too narrow (against the measured gaps in Chen and Kaltsoyannis, J. Phys. Chem. C 126, 11426, 2022; Lukens et al., Chemical Science, 2023; and Itoh et al., Journal of Luminescence, 2009).", "With spin–orbit coupling a gap in r²SCAN+U is usually too narrow, so it needn't be nearer the real one than the gap without.", "r²SCAN+U can choose the wrong magnetic order, or give one to a crystal that really has none.", "With a U, an order of the f orbitals can distort a crystal far more than it really does."], "caution": "Some of these results are doubtful; see the notes after them.", "values": {"sites": {"K": {"Vzz_1e21_V_per_m2": 0.61, "asymmetry": 0.37, "isotope": "39K", "quadrupole_coupling_size_MHz": 0.893, "highest_NQR_line_MHz": 0.456}, "Sc": {"Vzz_1e21_V_per_m2": -3.53, "asymmetry": 0.32, "Vzz_axis": "towards a neighbouring O", "isotope": "45Sc", "quadrupole_coupling_size_MHz": 18.8, "highest_NQR_line_MHz": 3.98}, "U1": {"Vzz_1e21_V_per_m2": null}, "U2": {"Vzz_1e21_V_per_m2": null}, "O1": {"Vzz_1e21_V_per_m2": -2.24, "asymmetry": 0.39, "isotope": "17O", "quadrupole_coupling_size_MHz": 1.39, "highest_NQR_line_MHz": 0.404}, "O2": {"Vzz_1e21_V_per_m2": -1.3, "asymmetry": 0.96, "isotope": "17O", "quadrupole_coupling_size_MHz": 0.805, "highest_NQR_line_MHz": 0.215}, "O3": {"Vzz_1e21_V_per_m2": -2.33, "asymmetry": 0.17, "isotope": "17O", "quadrupole_coupling_size_MHz": 1.44, "highest_NQR_line_MHz": 0.43}, "O4": {"Vzz_1e21_V_per_m2": -1.74, "asymmetry": 0.54, "isotope": "17O", "quadrupole_coupling_size_MHz": 1.07, "highest_NQR_line_MHz": 0.307}, "O5": {"Vzz_1e21_V_per_m2": 2.83, "asymmetry": 0.72, "isotope": "17O", "quadrupole_coupling_size_MHz": 1.75, "highest_NQR_line_MHz": 0.486}, "O6": {"Vzz_1e21_V_per_m2": 2.73, "asymmetry": 0.54, "isotope": "17O", "quadrupole_coupling_size_MHz": 1.69, "highest_NQR_line_MHz": 0.482}}}, "structure": {"cell": {"a": 11.875, "b": 6.779, "c": 13.032, "beta": 107.77}, "sites": [["K", "8f", 0.0769, 0.2462, 0.4863], ["Sc", "4c", 0.25, 0.25, 0], ["U", "4e", 0, 0.8842, 0.25], ["U", "8f", 0.1818, 0.4309, 0.2493], ["O", "4e", 0, 0.4973, 0.25], ["O", "8f", 0.0877, 0.1324, 0.9087], ["O", "8f", 0.1278, 0.1286, 0.2466], ["O", "8f", 0.1556, 0.2535, 0.7119], ["O", "8f", 0.1558, 0.3969, 0.0952], ["O", "8f", 0.2255, 0.4852, 0.4034]], "relaxed_in": "r²SCAN+U (U = 1 eV on uranium)", "starting_structure": "a guess, made by putting other elements into another crystal's structure, and relaxing or resizing it with learned potentials"}, "ground_state": {"method": "r²SCAN+U", "program": "dft", "energy_above_hull_meV_per_atom": 15, "magnetic_order": "antiferromagnetic", "kind_of_order_is_decided_in_this_method": false}, "notes_on_the_results": {"notes": ["In 10²¹ V/m², Vzz comes out as +34.3 (asymmetry 0.90) at U1 and −52.2 (asymmetry 0.16) at U2. That isn't given as a value, since the f shell may be partly filled, and this calculation can't be relied on for which of its orbitals are filled.", "Where the asymmetry is near 1, Vzz's sign and axis say little.", "The remaining notes are on the crystal's structure and ground state.", "The crystal's relaxation began in space group R32 with 34 atoms in the primitive cell, and didn't keep that symmetry.", "The magnetic order is undecided, since the lowest states are too close to rank with confidence.", "The electrons with a U may settle in several states, and this is the lowest that a search found in this cell.", "The ground state's band edges weren't searched for again with spin–orbit coupling, so its gap with that may be too wide."]}, "run_times": {"this_property": ["r²SCAN+U single point with electric field gradients (34 atoms, 96 k-points, spin-polarised): 5.5 min on 16 vCPUs (Intel Xeon)."]}}